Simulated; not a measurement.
{"material": "amorphous SiO₂/largely crystalline HfO₂ with an oxide layer of 75% V and 25% Sn", "family": "dipole layers between amorphous silica and largely crystalline hafnia", "design": {"dopant": "Sn", "codopant": "V", "share": 75}, "added_cations_1e14_per_cm2": {"Sn": 1.81, "V": 5.44}, "method": "Learned potentials made this structure. NEP89 quenched the two films, and PET-MAD relaxed them, and then, with every mass set to 25 u, melted the middle of the stack at 5000 K, held it at 3200 K for 4.5 ps, cooled it to 1400 K in 9 ps and then to 100 K, and relaxed it. r²SCAN at 500 eV (PAW, Γ point, dipole correction) then relaxed it for up to 12 steps, towards 0.12 eV/Å. Atoms tagged 0 stayed where the potentials put them, and those tagged 2 moved as one body. The undoped stacks' and crystalline oxides' values were calculated beforehand in the DFT code, with the same PAW files. A threshold shift is the vacuum step of a blank, which is the same stack with a layer of HfO₂, less this stack's.", "check_against_measurements": "This method missed its check: for six elements, differences between mean shifts were 0.32 V off, where 0.25 was allowed and predicting no change gives 0.44. That supports a large change's direction, and not its size. The other quantities are unchecked. No measured shift was compared for Sn. No measured shift was compared for V.", "limits": "There is no silicon channel, gate metal or fixed charge, and the layer was put at the interface by hand. The potentials have no explicit long-range electrostatics. PET-MAD's energies favour large dipoles more than r²SCAN's do, so it probably exaggerates differences between layers. The slab's free faces can set its gap. The melt's height is fixed by an assumed volume for each oxide, which the added thickness mostly repeats.", "note": "This is one small glass. Its step scatters from glass to glass by 0.6 to 1.2 V, depending on the layer, so only the mean of many is a prediction. A state's shares are as the DFT code divides it among the atoms, and another division would give other shares.", "zero_of_the_shifts": "The blank only adds HfO₂ to HfO₂, which should shift nothing, yet its vacuum step lies 0.26 ± 0.05 V from that of the stack with no layer, for an unknown cause. So the zero of these shifts is unsure by about that much, and those from the blank were mostly more negative than the measured ones. This layer's mean shift is negative from the blank and positive from the stack with no layer, so the calculation doesn't show which way it moves a threshold.", "threshold_shift_of_all_cells_V": {"mean": -0.144, "standard_error": 0.078, "cells": 119, "mean_from_the_stack_with_no_layer": 0.134}, "r2SCAN": {"vacuum_step_hafnia_less_silica_eV": -0.223, "slab_gap_eV": 1.433, "highest_filled_state_shares": {"O": 0.95, "Si": 0.0, "Hf": 0.05, "V": 0.0, "Sn": 0.0}, "lowest_empty_state_shares": {"O": 0.31, "Si": 0.0, "Hf": 0.0, "V": 0.54, "Sn": 0.14}, "threshold_shift_V": -1.007, "largest_force_left_eV_per_angstrom": 1.222, "dopants": {"Sn": {"effective_coordination_number": 5.2, "oxygen_bond_angstrom": 2.046, "share_of_its_oxygens_on_Si": 0.0, "share_of_its_oxygens_on_Hf": 0.5}, "V": {"effective_coordination_number": 3.64, "oxygen_bond_angstrom": 1.709, "share_of_its_oxygens_on_Si": 0.09, "share_of_its_oxygens_on_Hf": 0.45}}, "Si_O_Si_bridges": 47, "oxygens_on_one_Si": 2, "O_O_bonds": 0}, "structure_from_the_learned_potentials": {"cell_angstrom": [10.5, 10.5, 30.0], "elements": "O Si O O Si Si O O O O O Si O Si O Si O O Si O O O O Si Si O Si O Si O Si O O O Si Si O O Si O O O Si O Si O Si Si Si O O O Si Si O O O Si O O O O O O O Si O O O O O O O O O Hf Hf O O O O O O O O Hf O O O O O O O Hf O O O O O O Hf Hf O O O O Hf O Hf Hf O O O Hf Hf O O O O Hf O O O Hf O Hf O O O Hf Hf Hf O Hf O Hf O Hf Hf Hf Hf O O Hf V V V O O O O V O O O O O O O V O O Sn O O O O O Sn O V", "tags": "100000110010011000101101101111001010101110010001001100001110001000001010212211122222122112221212211112211111122111121221112122222222221111221111111111111111111111111111111", "positions_angstrom": [[8.409, 9.467, 9.716], [5.124, 1.172, 6.323], [5.323, 3.706, 8.661], [8.865, 1.651, 6.026], [7.66, 2.62, 6.544], [10.136, 1.412, 6.996], [7.438, 1.821, 12.462], [3.63, 0.497, 10.479], [8.237, 4.099, 6.292], [4.528, 6.225, 8.667], [0.154, 8.564, 12.342], [8.641, 9.618, 8.152], [7.549, 8.554, 5.301], [3.389, 0.994, 12.017], [1.341, 4.536, 11.837], [0.167, 6.698, 8.687], [8.772, 8.165, 7.45], [3.753, 8.69, 9.128], [2.857, 9.969, 9.503], [9.89, 0.076, 7.874], [9.781, 4.197, 10.268], [4.882, 0.964, 12.668], [0.75, 8.021, 7.89], [9.72, 7.424, 11.658], [1.66, 9.116, 12.018], [2.434, 0.303, 8.186], [7.292, 8.78, 10.675], [8.161, 7.846, 11.656], [2.28, 3.538, 10.963], [3.306, 4.36, 10.052], [5.025, 7.752, 8.711], [9.002, 6.321, 5.482], [6.065, 1.795, 10.368], [10.246, 2.674, 8.024], [9.058, 1.862, 12.316], [6.013, 2.256, 8.858], [1.651, 9.355, 10.398], [3.163, 4.462, 7.263], [10.266, 2.738, 9.689], [2.046, 5.336, 17.277], [6.575, 9.948, 11.491], [3.552, 1.296, 5.942], [1.809, 5.321, 6.961], [2.984, 2.556, 12.024], [9.44, 5.14, 6.51], [1.423, 5.681, 8.514], [2.34, 0.419, 6.577], [10.209, 4.543, 11.829], [8.935, 7.883, 5.842], [7.305, 10.165, 7.428], [2.678, 7.971, 12.543], [9.617, 3.34, 12.734], [4.047, 4.688, 8.655], [1.264, 8.144, 6.341], [5.156, 1.198, 7.96], [0.493, 4.634, 6.241], [6.213, 7.939, 9.807], [6.242, 0.998, 11.774], [9.497, 1.676, 10.703], [9.471, 5.82, 7.988], [0.996, 1.225, 6.171], [10.416, 8.448, 5.438], [9.754, 5.975, 12.384], [2.024, 6.709, 6.095], [6.22, 2.295, 5.832], [6.49, 9.203, 6.38], [7.465, 2.416, 8.149], [5.609, 8.139, 7.235], [10.266, 7.146, 10.153], [2.268, 9.375, 6.054], [1.352, 2.607, 10.009], [5.518, 10.246, 5.645], [4.365, 5.078, 24.649], [0.187, 8.701, 21.052], [6.849, 10.327, 22.882], [8.324, 3.328, 24.268], [9.478, 6.844, 20.376], [2.992, 8.553, 20.921], [2.178, 1.456, 17.211], [1.599, 3.324, 22.883], [4.367, 8.576, 24.646], [6.846, 3.328, 22.886], [9.572, 3.336, 22.681], [4.367, 1.577, 24.646], [0.22, 4.831, 21.033], [5.734, 5.078, 23.176], [4.324, 10.329, 22.689], [5.45, 5.05, 21.056], [3.296, 2.695, 15.054], [1.599, 6.824, 22.885], [1.925, 1.572, 24.696], [9.619, 1.579, 24.635], [5.869, 6.801, 19.177], [0.486, 5.075, 23.168], [2.782, 10.311, 19.073], [7.179, 8.578, 24.697], [1.924, 5.072, 24.698], [0.226, 1.61, 21.029], [0.233, 10.366, 19.113], [2.976, 1.584, 20.815], [1.581, 1.511, 19.252], [0.489, 8.573, 23.165], [4.321, 6.83, 22.69], [3.445, 10.308, 15.292], [8.208, 8.489, 20.682], [0.945, 8.181, 17.464], [6.73, 1.539, 19.447], [3.038, 5.278, 20.454], [6.78, 8.734, 19.085], [0.489, 1.574, 23.165], [7.18, 1.576, 24.696], [5.487, 1.606, 21.077], [5.089, 1.096, 16.637], [9.31, 10.297, 20.542], [4.038, 3.387, 20.558], [1.925, 8.575, 24.696], [9.963, 5.44, 18.463], [6.848, 6.827, 22.886], [1.602, 10.325, 22.88], [1.534, 8.735, 19.413], [6.192, 8.799, 17.138], [8.777, 7.765, 18.43], [9.618, 5.08, 24.642], [9.383, 3.236, 20.566], [9.619, 8.576, 24.637], [8.325, 6.826, 24.269], [4.319, 3.333, 22.691], [9.572, 6.828, 22.68], [7.177, 5.077, 24.699], [3.07, 3.323, 24.275], [8.326, 10.326, 24.266], [5.736, 1.577, 23.174], [9.575, 10.328, 22.68], [3.072, 10.323, 24.272], [7.97, 10.463, 18.974], [6.66, 4.943, 19.224], [8.151, 1.575, 20.915], [4.249, 6.93, 20.521], [3.071, 6.823, 24.275], [5.737, 8.578, 23.174], [4.104, 10.321, 20.602], [0.915, 6.831, 19.738], [9.812, 3.837, 16.227], [5.457, 9.739, 15.653], [9.787, 8.097, 16.962], [3.452, 1.312, 16.107], [3.434, 7.326, 14.055], [3.254, 7.508, 18.646], [9.682, 6.904, 15.93], [9.419, 9.589, 15.987], [2.418, 7.55, 15.418], [8.647, 0.262, 14.946], [7.594, 5.084, 17.409], [8.038, 3.13, 18.9], [9.542, 0.751, 13.384], [5.464, 3.28, 19.096], [5.53, 8.624, 20.984], [3.536, 5.665, 13.927], [5.503, 10.408, 19.164], [9.083, 4.209, 17.601], [8.374, 1.532, 15.846], [4.378, 6.288, 16.63], [2.02, 4.299, 15.0], [0.091, 3.079, 18.911], [8.188, 5.197, 20.504], [2.209, 0.047, 12.63], [4.892, 8.12, 14.386], [7.064, 10.157, 14.554], [1.361, 4.909, 19.242], [2.604, 3.308, 19.097], [2.947, 6.815, 17.054]]}, "structure_after_r2SCAN": {"cell_angstrom": [10.5, 10.5, 30.0], "elements": "O Si O O Si Si O O O O O Si O Si O Si O O Si O O O O Si Si O Si O Si O Si O O O Si Si O O Si O O O Si O Si O Si Si Si O O O Si Si O O O Si O O O O O O O Si O O O O O O O O O Hf Hf O O O O O O O O Hf O O O O O O O Hf O O O O O O Hf Hf O O O O Hf O Hf Hf O O O Hf Hf O O O O Hf O O O Hf O Hf O O O Hf Hf Hf O Hf O Hf O Hf Hf Hf Hf O O Hf V V V O O O O V O O O O O O O V O O Sn O O O O O Sn O V", "tags": "100000110010011000101101101111001010101110010001001100001110001000001010212211122222122112221212211112211111122111121221112122222222221111221111111111111111111111111111111", "positions_angstrom": [[8.412, 9.464, 9.718], [5.124, 1.172, 6.323], [5.323, 3.706, 8.661], [8.865, 1.651, 6.026], [7.66, 2.62, 6.544], [10.136, 1.412, 6.996], [7.544, 1.725, 12.429], [3.693, 0.463, 10.458], [8.237, 4.099, 6.292], [4.528, 6.225, 8.667], [0.239, 8.535, 12.362], [8.641, 9.618, 8.152], [7.549, 8.554, 5.301], [3.468, 0.967, 11.981], [1.376, 4.426, 11.952], [0.167, 6.698, 8.687], [8.772, 8.165, 7.45], [3.753, 8.69, 9.128], [2.869, 9.974, 9.482], [9.89, 0.076, 7.874], [9.9, 4.248, 10.256], [4.964, 0.967, 12.643], [0.75, 8.021, 7.89], [9.763, 7.426, 11.663], [1.695, 9.138, 11.95], [2.434, 0.303, 8.186], [7.31, 8.75, 10.664], [8.203, 7.851, 11.668], [2.319, 3.522, 10.966], [3.306, 4.404, 10.071], [5.025, 7.752, 8.711], [9.002, 6.321, 5.482], [6.098, 1.804, 10.368], [10.246, 2.674, 8.024], [9.134, 1.876, 12.205], [6.013, 2.256, 8.858], [1.622, 9.416, 10.356], [3.163, 4.462, 7.263], [10.323, 2.78, 9.654], [2.82, 5.104, 16.618], [6.573, 9.91, 11.479], [3.552, 1.296, 5.942], [1.809, 5.321, 6.961], [3.065, 2.525, 11.974], [9.44, 5.14, 6.51], [1.423, 5.681, 8.514], [2.34, 0.419, 6.577], [10.246, 4.545, 11.836], [8.935, 7.883, 5.842], [7.305, 10.165, 7.428], [2.813, 7.984, 12.314], [9.557, 3.368, 12.684], [4.047, 4.688, 8.655], [1.264, 8.144, 6.341], [5.156, 1.198, 7.96], [0.493, 4.634, 6.241], [6.22, 7.911, 9.812], [6.313, 0.974, 11.732], [9.505, 1.721, 10.604], [9.471, 5.82, 7.988], [0.996, 1.225, 6.171], [10.416, 8.448, 5.438], [9.822, 5.983, 12.385], [2.024, 6.709, 6.095], [6.22, 2.295, 5.832], [6.49, 9.203, 6.38], [7.465, 2.416, 8.149], [5.609, 8.139, 7.235], [10.285, 7.164, 10.153], [2.268, 9.375, 6.054], [1.4, 2.613, 9.994], [5.518, 10.246, 5.645], [5.215, 4.846, 24.047], [1.012, 8.421, 20.456], [7.7, 10.095, 22.279], [9.174, 3.096, 23.666], [10.29, 6.633, 19.873], [3.858, 8.275, 20.297], [2.72, 1.159, 16.681], [2.45, 3.092, 22.28], [5.217, 8.344, 24.044], [7.697, 3.096, 22.284], [10.422, 3.104, 22.079], [5.218, 1.345, 24.044], [1.048, 4.612, 20.411], [6.585, 4.846, 22.574], [5.175, 10.097, 22.087], [6.342, 4.798, 20.393], [3.627, 2.639, 14.632], [2.45, 6.592, 22.283], [2.775, 1.34, 24.094], [10.47, 1.348, 24.032], [6.743, 6.529, 18.506], [1.336, 4.843, 22.566], [3.605, 10.074, 18.493], [8.029, 8.347, 24.095], [2.774, 4.84, 24.096], [1.056, 1.404, 20.424], [1.058, 10.12, 18.581], [3.827, 1.352, 20.243], [2.389, 1.258, 18.764], [1.339, 8.341, 22.563], [5.171, 6.598, 22.088], [3.924, 10.137, 14.771], [9.028, 8.244, 20.075], [1.719, 8.02, 16.932], [7.586, 1.315, 18.84], [3.898, 5.06, 19.834], [7.576, 8.512, 18.471], [1.34, 1.342, 22.563], [8.03, 1.344, 24.094], [6.328, 1.407, 20.449], [5.584, 0.877, 16.091], [10.124, 10.067, 19.969], [4.926, 3.134, 19.959], [2.775, 8.344, 24.094], [10.702, 5.06, 17.752], [7.699, 6.595, 22.284], [2.452, 10.093, 22.278], [2.359, 8.492, 18.867], [6.762, 8.581, 16.558], [9.556, 7.467, 17.788], [10.468, 4.848, 24.04], [10.212, 3.01, 19.976], [10.47, 8.344, 24.035], [9.176, 6.594, 23.667], [5.17, 3.101, 22.089], [10.422, 6.596, 22.078], [8.028, 4.845, 24.097], [3.92, 3.091, 23.673], [9.176, 10.094, 23.664], [6.587, 1.345, 22.572], [10.425, 10.096, 22.078], [3.922, 10.092, 23.67], [8.806, 10.204, 18.378], [7.549, 4.688, 18.567], [8.988, 1.351, 20.305], [5.158, 6.655, 19.946], [3.922, 6.591, 23.673], [6.588, 8.346, 22.572], [4.95, 10.091, 20.009], [1.651, 6.563, 19.007], [11.157, 3.687, 15.444], [5.988, 9.531, 15.141], [10.593, 7.884, 16.382], [3.956, 1.114, 15.574], [3.77, 7.227, 13.585], [4.085, 7.243, 18.046], [10.619, 6.71, 15.298], [10.103, 9.413, 15.522], [3.037, 7.618, 15.02], [9.242, 0.215, 14.755], [8.544, 4.548, 16.565], [8.925, 2.921, 18.293], [9.86, 0.796, 13.158], [6.336, 3.055, 18.457], [6.39, 8.378, 20.335], [3.511, 5.441, 13.621], [6.343, 10.202, 18.564], [10.039, 3.826, 16.855], [9.098, 1.465, 15.755], [5.11, 6.211, 15.896], [2.508, 4.181, 14.806], [0.929, 2.836, 18.279], [9.039, 4.978, 19.87], [2.281, 0.026, 12.604], [5.274, 7.954, 13.728], [7.66, 10.14, 14.334], [2.211, 4.645, 18.694], [3.454, 3.062, 18.504], [3.713, 6.666, 16.488]]}, "run_times": ["melt and quench of 2 cells with the learned potential PET-MAD, 64 runs (171 atoms): 2,137 to 6,844 s each on 4 vCPUs (AMD EPYC, Intel Xeon).", "r²SCAN relaxation, 128 runs (171 atoms): 112 to 1,856 s each on 16 vCPUs (AMD EPYC, Intel Xeon).", "HSE06 single point, 4 runs (171 atoms): 634 to 1,281 s each on 16 vCPUs (AMD EPYC, Intel Xeon)."]}